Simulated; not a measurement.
{"formula": "Rh4Ir3Cu", "space_group": "C2/m", "property": "relaxed structure and formation energy", "method": {"name": "r²SCAN", "program": "dft", "known_error": "On alloys and other crystals with few anions or none in our tests, it missed measured formation enthalpies by 0.05 eV per atom and volumes by 1.5% on average. Its competing phases and elements may have used any of our builds. Put on one zero, their energies agreed within 0.13 meV per atom in nine of ten, but about one magnetic run in fifty ended in another state."}, "notes": ["A learned potential took the relaxation's first steps, and DFT finished it. No distortion of lower symmetry was looked for, except any that an order of spins or orbitals brings, so the crystal may be unstable against one.", "The values with spin–orbit coupling rest on a further run, with no atom moved. All the others leave it out.", "The hull is built from a list of measured and predicted phases of these elements, in the same method. Most of those were relaxed by a learned potential and then loosely by DFT, which in a few left the potential's cell as it was.", "In our tests the cohesive energies of 22 transition metals missed by 0.4 eV per atom on average, and a compound carries its elements' errors in proportion.", "The states at the Fermi level are averaged over about 0.1 eV.", "A label such as Rh1 counts that element's sites, in the structure's order.", "The formation energy is relative to fcc Rh, fcc Ir and fcc Cu.", "Our list of phases has no other structure of this formula, so none was compared."], "structure": {"cell": {"a": 8.484, "b": 3.793, "c": 7.614, "beta": 116.83}, "sites": [["Rh", "4i", 0.2451, 0, 0.8699], ["Rh", "4i", 0.2537, 0, 0.379], ["Ir", "2a", 0, 0, 0], ["Ir", "4i", 0.4977, 0, 0.7537], ["Cu", "2c", 0, 0, 0.5]], "relaxed_in": "r²SCAN", "before_relaxation": {"source": "a calculated one from the Alexandria database", "space_group": "C2/m", "cell": {"a": 8.57, "b": 3.832, "c": 7.703, "beta": 116.81}, "sites": [["Rh", "4i", 0.2454, 0, 0.8704], ["Rh", "4i", 0.254, 0, 0.3791], ["Ir", "2a", 0, 0, 0], ["Ir", "4i", 0.4978, 0, 0.7546], ["Cu", "2c", 0, 0, 0.5]]}}, "values": {"formation_energy_eV_per_atom": -0.01, "energy_above_hull_meV_per_atom": 13, "cohesive_energy_eV_per_atom": 5.89, "band_gap_eV": 0.0, "states_at_fermi_level_per_eV_per_atom": 0.76, "unenhanced_sommerfeld_coefficient_mJ_per_K2_per_mol_of_atoms": 1.78, "density_g_per_cm3": 15.98, "volume_Å3_per_atom": 13.66, "magnetic_order": "none", "formation_energy_with_spin_orbit_eV_per_atom": -0.018, "band_gap_with_spin_orbit_eV": 0.0, "states_at_fermi_level_with_spin_orbit_per_eV_per_atom": 0.77, "dimensions_of_bonding": 3, "is_polar": false, "nearest_neighbours_Å": {"Rh–Cu": 2.64, "Ir–Ir": 2.66}, "neighbours": {"Rh1": "1 Cu at 2.64 Å, 7 Ir at 2.66 to 2.71 Å and 4 Rh (2 at 2.68 and 2 at 2.72 Å) [cuboctahedron]", "Rh2": "3 Cu (2 at 2.66 and 1 at 2.70 Å), 5 Ir at 2.66 to 2.72 Å and 4 Rh (2 at 2.66 and 2 at 2.68 Å) [cuboctahedron]", "Ir1": "4 Ir at 2.66 Å and 8 Rh (2 at 2.68 and 6 at 2.71 Å) [cuboctahedron]", "Ir2": "2 Ir at 2.66 Å, 8 Rh at 2.66 to 2.72 Å and 2 Cu at 2.71 Å [cuboctahedron]", "Cu": "8 Rh (2 at 2.64, 4 at 2.66 and 2 at 2.70 Å) and 4 Ir at 2.71 Å [cuboctahedron]"}, "shortest_distances_of_other_pairs_Å": {"Cu–Cu": 3.79}, "lowest_mixture_of_other_formulas": [{"formula": "Rh2Ir", "space_group": "Immm", "share_of_atoms": 0.5, "formation_energy_eV_per_atom": -0.025, "structure_is_from": "Alexandria"}, {"formula": "Rh4Ir5", "space_group": "I4/mmm", "share_of_atoms": 0.375, "formation_energy_eV_per_atom": -0.028, "structure_is_from": "OQMD"}, {"formula": "Cu", "share_of_atoms": 0.125}], "energy_above_that_mixture_meV_per_atom": 13}, "notes_on_the_results": {"notes": ["No lower state came from starting with parallel or opposed spins."]}, "run_times": {"relaxation_and_ground_state": ["The learned potential PET-MAD, first guess at the structure, which DFT may not use (8 atoms): 13 s on 4 vCPUs (AMD EPYC).", "r²SCAN single point, 7 runs (8 atoms): from 13 s (100 k-points, spin-polarised) to 24 s (324 k-points, spin-polarised, light settings) on 4 vCPUs (AMD EPYC), summing to 2.0 min.", "r²SCAN single point, 5 runs: from 11 s (8 atoms, 882 k-points) to 24 s (16 atoms, 192 k-points, spin-polarised, light settings) on 16 vCPUs (AMD EPYC), summing to 85 s.", "r²SCAN relaxation (8 atoms, 400 k-points, 5 steps): 12 s on 16 vCPUs (AMD EPYC).", "r²SCAN single point with band energies (8 atoms, 450 k-points, bands at 614 k-points): 19 s on 16 vCPUs (AMD EPYC).", "r²SCAN single point with density of states (8 atoms, 192 k-points, 1,536-point k-mesh for the density of states): 9 s on 16 vCPUs (AMD EPYC).", "r²SCAN+SOC single point with density of states (8 atoms, 192 k-points, 1,536-point k-mesh for the density of states): 41 s on 16 vCPUs (AMD EPYC).", "Together these used 53 vCPU-minutes."]}}